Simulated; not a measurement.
{"subject": "A step of wet etching: the Si–N bond of SiF₃–NHSiH₃, attacked in water by OH⁻ with N(CH₃)₄⁺, with 3 further water molecules", "context": "The cluster is a free molecule that stands for one site of silicon nitride, with no lattice to hold it. The etchant is met in concentrated TMAH. Clusters and etchants are crossed systematically, so this needn't be a workable etch, and one step's rate isn't a film's etch rate.", "cluster_smiles": "F[Si:1](F)(F)[NH:2][SiH3]", "etchant_smiles": "[OH-:3].C[N+](C)(C)C", "numbered_atoms": "1 is the centre, 2 leaves it, and 3 or an atom like it attacks. Protons on N, O, S and halogens are free to move, so the names are of the starting forms.", "total_charge": 0, "method": {"search": "A learned potential (OrbMol-v2), with a correction for the solvent that we fitted to DFT, searched at random for the complexes, intermediates and saddles, with protons passing directly or by way of the other molecules. It kept only paths on which the named etchant breaks the named bond, though a water may bind the centre too, and which leave the cluster's other bonds whole. So an attack by another of the molecules, on another bond or on a capping group may be faster. Most of that search ran on a quicker network that we taught to copy the potential, which then refined the lowest. All structures are closed shells, so no path by way of radicals, or of the solid's own electrons and holes, was searched.", "structures_and_vibrations": "B3LYP-D4 in PySCF, in a C-PCM continuum of water with SMD's radii (but at least 2 Å for metals), then converged the lowest candidates, followed each saddle downhill to both its ends by relaxations in short steps, and gave the vibrations, by differences of its forces. Its basis is def2-SVP on H to F, and def2-TZVP on heavier atoms without the main groups' f functions, with diffuse functions on N, chalcogens and halogens. Every structure, vibration and energy here is from DFT or beyond. ", "energies": "Final energies are single points by PySCF, in the def2-TZVPD basis with density fitting, in SMD's continuum of water at 25 °C, with SMD18's radii for Br and I and at least 2 Å for each metal. Elements past Kr have def2's scalar-relativistic core potentials, and there is no other relativity, no spin–orbit coupling and no counterpoise correction. The second continuum is C-PCM, with 1.2 times the van der Waals radii (1.32 Å for H, and at least 2.4 Å for metals) and no surface tensions. The values in a vacuum are on the same structures. There most ions with two or more negative charges don't bind their last electrons, which only the basis holds in. CCSD(T) is a composite estimate of its basis limit in a vacuum, with ωB97M-V's solvation energy added: Hartree–Fock in quadruple zeta, MP2's correlation extrapolated from triple and quadruple zeta (both by PySCF), and Psi4's DLPNO-CCSD(T) less its local MP2 in triple zeta, with its normal cut-offs, but for a tight one on pairs and looser ones on triples. The bases are jun-cc-pV(n+d)Z for H, B to F and Al to Cl, cc-pwCVnZ for the d block, and aug-cc-pwCVnZ less its highest diffuse shell for the heavier p block, with core potentials from Cu on. The d block's outer cores and the heavier p block's d shells are correlated, and other cores are frozen. On 14 small reactions of ours, the local approximation was 0.014 eV (0.6% of their mean size) from canonical CCSD(T) on average, and at most 0.04 eV (3%), and bound every complex a little too weakly.", "charges_and_bond_orders": "Charges, Wiberg's bond orders (both in intrinsic atomic orbitals) and frontier levels are ωB97M-V's in SMD. Atoms are numbered by their lines in that point's own structure, and angles are in degrees.", "free_energies": "A free energy adds to each method's energy the zero-point and thermal terms of a rigid rotor and harmonic oscillator, with Grimme's free-rotor entropy for soft modes, at 1 mol/L. Each state is the lowest arrangement that was found for it, with no symmetry number or entropy of conformers, so values are for one bond. Changes of conformer and of hydrogen bonds, the moves of protons away from an intermediate's centre or within the reactants' and products' complexes, and a metal's uptake of water are all taken to be fast.", "barriers_and_rates": "The barrier is the largest rise in free energy along the path, from the separate reactants, their complex, or any intermediate that is reached before that rise's top. B3LYP-D4, with estimated thermal terms, judges which minima off the path are so reached. But where such a minimum seemed deep enough to raise the barrier, and its way in lay within about 30 kJ/mol of that top, ωB97M-V at 25 °C settles it for all methods. Every method's barrier is along the path that is lowest by ωB97M-V, which needn't be its own lowest. Rates are Eyring's, with no tunnelling or recrossing. The continuum is that of pure water at 25 °C at every temperature, which is a rough stand-in for a hot or concentrated bath, and its own entropy is counted in the energy. Bringing molecules together costs a gas's entropy here, so a barrier from the separate reactants probably grows too fast with temperature, by roughly 15 kJ/mol in 100 K, and these rates give no reliable activation energy."}, "known_errors": "These calculations missed their check against measurements, in every method. On 31 measured rates of molecules in water, ωB97M-V's barriers are 13 kJ/mol (17%) off on average, which is over a hundredfold in rate. It orders 49 of 53 clearly different pairs of molecules' rates rightly, but its differences are about as far off as the measured ones are large. Against 19 etch rates of Si, Ge and their compounds, each taken as one site's barrier, it's 27 kJ/mol (30%) off, and orders only 16 of 21 clear pairs rightly, so it doesn't predict selectivities. Its 22 activation energies are 30 kJ/mol (51%) too low on average. No molecule tested an oxidation, fluoride's attack on Si, or any bond of Si or Ge but Si–O, and nothing tested HfO₂, ZrO₂, a low-k film or any III–V compound but AlN. For Si–N bonds, ωB97M-V's barriers are 38 kJ/mol (40%) too low on average against six etch rates of silicon nitride, and they wrongly make it faster than silica in dilute HF. Water's own path also runs in such a bath, so a barrier above water's doesn't mean that this etchant slows the step. In our own tests, three new searches in place of the one, with an earlier and less thorough way of following them up, moved 102 barriers by 4 kJ/mol (6%) on average, 13 of them by over 10, and by at most 26. Converging and vibrating the structures again in a triple-zeta basis on every atom moved 21 smaller cases' barriers by 1.2 kJ/mol (1.4%) on average, and by at most 4. The forces leave out the grid's response. Adding it, on a finer grid, moved 34 structures' free energies by 0.3 kJ/mol on average (0.4% of a typical barrier), and by at most 3.", "separate_reactants": {"about": "The zero of every level is the cluster alone at 1 mol/L, and the etchant together with its waters at 1 mol/L, each in the continuum. That leaves out the coming together of C₄H₁₂N⁺ and OH⁻ from a dilute bath, whose free energy is +6 kJ/mol by ωB97M-V at 1 mol/L, from three waters round each.", "cluster": {"centre": "Si2", "centre's_charge": 2.09, "centre's_neighbours": [{"atoms": "Si2–N5", "group": "NH(Si), which leaves", "length_ang": 1.665, "bond_order": 0.86, "charge": -1.22, "hydrogen_bonds_accepted": 0}, {"atoms": "Si2–F1", "group": "F", "length_ang": 1.595, "bond_order": 0.65, "charge": -0.57, "hydrogen_bonds_accepted": 0, "angle_from_the_leaving_atom": 115}, {"atoms": "Si2–F3", "group": "F", "length_ang": 1.59, "bond_order": 0.65, "charge": -0.57, "hydrogen_bonds_accepted": 0, "angle_from_the_leaving_atom": 111}, {"atoms": "Si2–F4", "group": "F", "length_ang": 1.592, "bond_order": 0.65, "charge": -0.57, "hydrogen_bonds_accepted": 0, "angle_from_the_leaving_atom": 113}], "highest_filled_eV": -10.574, "lowest_empty_eV": 0.729, "imaginary_modes_counted_as_real_per_cm": ["52i"]}, "etchant_with_its_waters": {"molecules": "C₄H₁₂N⁺ + OH⁻ + 3 H₂O", "highest_filled_eV": -9.823}}, "mechanism": "associative: the centre takes a new group, and the bond breaks afterwards", "lowest_path_found": [{"point": "the reactants' complex", "molecules": "Si₂H₃NF₃⁻ + C₄H₁₂N⁺ + 4 H₂O", "free_energy_at_25_C_kJ_per_mol": {"ωB97M-V": 1.6, "PBE0-D3(BJ)": 0.4, "r²SCAN-D4": 1.7, "LC-ωPBE-D3(BJ)": 6.6, "ωB97M-V in C-PCM": -4.1}, "energy_without_thermal_terms_by_ωB97M-V_kJ_per_mol": -61.5, "centre": "Si2", "centre's_charge": 1.97, "centre's_neighbours": [{"atoms": "Si2–N5", "group": "N(Si), which leaves", "length_ang": 1.618, "bond_order": 1.07, "charge": -1.4, "hydrogen_bonds_accepted": 2}, {"atoms": "Si2–F1", "group": "F", "length_ang": 1.615, "bond_order": 0.61, "charge": -0.59, "hydrogen_bonds_accepted": 0, "angle_from_the_leaving_atom": 118}, {"atoms": "Si2–F3", "group": "F", "length_ang": 1.617, "bond_order": 0.61, "charge": -0.58, "hydrogen_bonds_accepted": 0, "angle_from_the_leaving_atom": 115}, {"atoms": "Si2–F4", "group": "F", "length_ang": 1.614, "bond_order": 0.62, "charge": -0.59, "hydrogen_bonds_accepted": 0, "angle_from_the_leaving_atom": 116}]}, {"point": "saddle 1", "what": "Between the two ends of its descents, Si2–O15 forms and H37 moves from O15 to O13.", "unstable_mode_per_cm": "54i", "that_mode_mostly_changes": ["Si2–O15"], "free_energy_at_25_C_kJ_per_mol": {"ωB97M-V": 17.4, "PBE0-D3(BJ)": 19.1, "r²SCAN-D4": 14.9, "LC-ωPBE-D3(BJ)": 21.3, "ωB97M-V in C-PCM": 13.0}, "energy_without_thermal_terms_by_ωB97M-V_kJ_per_mol": -40.8, "centre": "Si2", "centre's_charge": 2.04, "centre's_neighbours": [{"atoms": "Si2–N5", "group": "NH(Si), which leaves", "length_ang": 1.661, "bond_order": 0.88, "charge": -1.23, "hydrogen_bonds_accepted": 0}, {"atoms": "Si2–F1", "group": "F", "length_ang": 1.608, "bond_order": 0.62, "charge": -0.58, "hydrogen_bonds_accepted": 0, "angle_from_the_leaving_atom": 108}, {"atoms": "Si2–F3", "group": "F", "length_ang": 1.598, "bond_order": 0.64, "charge": -0.57, "hydrogen_bonds_accepted": 0, "angle_from_the_leaving_atom": 118}, {"atoms": "Si2–F4", "group": "F", "length_ang": 1.596, "bond_order": 0.65, "charge": -0.57, "hydrogen_bonds_accepted": 0, "angle_from_the_leaving_atom": 116}, {"atoms": "Si2–O15", "group": "OH₂", "length_ang": 2.94, "bond_order": 0.07, "charge": -0.83, "hydrogen_bonds_accepted": 0, "angle_from_the_leaving_atom": 80}]}, {"point": "intermediate 1", "what": "an adduct", "molecules": "Si₂H₅NOF₃⁻ + C₄H₁₂N⁺ + 3 H₂O", "free_energy_at_25_C_kJ_per_mol": {"ωB97M-V": -80.8, "PBE0-D3(BJ)": -73.0, "r²SCAN-D4": -75.3, "LC-ωPBE-D3(BJ)": -78.2, "ωB97M-V in C-PCM": -91.6}, "energy_without_thermal_terms_by_ωB97M-V_kJ_per_mol": -156.9, "centre": "Si2", "centre's_charge": 1.95, "centre's_neighbours": [{"atoms": "Si2–N5", "group": "NH(Si), which leaves", "length_ang": 1.728, "bond_order": 0.74, "charge": -1.19, "hydrogen_bonds_accepted": 0}, {"atoms": "Si2–F1", "group": "F", "length_ang": 1.725, "bond_order": 0.47, "charge": -0.65, "hydrogen_bonds_accepted": 0, "angle_from_the_leaving_atom": 89}, {"atoms": "Si2–F3", "group": "F", "length_ang": 1.653, "bond_order": 0.58, "charge": -0.61, "hydrogen_bonds_accepted": 0, "angle_from_the_leaving_atom": 120}, {"atoms": "Si2–F4", "group": "F", "length_ang": 1.719, "bond_order": 0.49, "charge": -0.66, "hydrogen_bonds_accepted": 0, "angle_from_the_leaving_atom": 91}, {"atoms": "Si2–O14", "group": "OH", "length_ang": 1.672, "bond_order": 0.69, "charge": -0.9, "hydrogen_bonds_accepted": 1, "angle_from_the_leaving_atom": 125}], "imaginary_modes_counted_as_real_per_cm": ["19i"]}, {"point": "saddle 2", "what": "Between the two ends of its descents, H20 moves from O15 to N5.", "unstable_mode_per_cm": "859i", "that_mode_mostly_changes": ["O15–H20", "N5–H20"], "free_energy_at_25_C_kJ_per_mol": {"ωB97M-V": -17.5, "PBE0-D3(BJ)": -18.7, "r²SCAN-D4": -27.8, "LC-ωPBE-D3(BJ)": -18.5, "ωB97M-V in C-PCM": -25.7}, "energy_without_thermal_terms_by_ωB97M-V_kJ_per_mol": -84.8, "centre": "Si2", "centre's_charge": 1.97, "centre's_neighbours": [{"atoms": "Si2–N5", "group": "NH₂(Si), which leaves", "length_ang": 1.899, "bond_order": 0.51, "charge": -1.04, "hydrogen_bonds_accepted": 0}, {"atoms": "Si2–F1", "group": "F", "length_ang": 1.66, "bond_order": 0.55, "charge": -0.59, "hydrogen_bonds_accepted": 1, "angle_from_the_leaving_atom": 86}, {"atoms": "Si2–F3", "group": "F", "length_ang": 1.646, "bond_order": 0.58, "charge": -0.61, "hydrogen_bonds_accepted": 0, "angle_from_the_leaving_atom": 89}, {"atoms": "Si2–F4", "group": "F", "length_ang": 1.689, "bond_order": 0.53, "charge": -0.64, "hydrogen_bonds_accepted": 0, "angle_from_the_leaving_atom": 173}, {"atoms": "Si2–O13", "group": "OH", "length_ang": 1.64, "bond_order": 0.77, "charge": -0.93, "hydrogen_bonds_accepted": 0, "angle_from_the_leaving_atom": 95}], "other_changing_bonds": [{"atoms": "N5–H20", "length_ang": 1.226, "bond_order": 0.5}, {"atoms": "O15–H20", "length_ang": 1.307, "bond_order": 0.35}]}, {"point": "intermediate 2", "what": "an adduct", "molecules": "Si₂H₆NOF₃ + C₄H₁₂N⁺ + OH⁻ + 2 H₂O", "free_energy_at_25_C_kJ_per_mol": {"ωB97M-V": -23.8, "PBE0-D3(BJ)": -22.7, "r²SCAN-D4": -30.1, "LC-ωPBE-D3(BJ)": -23.7, "ωB97M-V in C-PCM": -34.1}, "energy_without_thermal_terms_by_ωB97M-V_kJ_per_mol": -94.1, "centre": "Si2", "centre's_charge": 1.98, "centre's_neighbours": [{"atoms": "Si2–N5", "group": "NH₂(Si), which leaves", "length_ang": 1.982, "bond_order": 0.43, "charge": -0.95, "hydrogen_bonds_accepted": 0}, {"atoms": "Si2–F1", "group": "F", "length_ang": 1.64, "bond_order": 0.58, "charge": -0.6, "hydrogen_bonds_accepted": 0, "angle_from_the_leaving_atom": 86}, {"atoms": "Si2–F3", "group": "F", "length_ang": 1.68, "bond_order": 0.54, "charge": -0.64, "hydrogen_bonds_accepted": 0, "angle_from_the_leaving_atom": 172}, {"atoms": "Si2–F4", "group": "F", "length_ang": 1.646, "bond_order": 0.57, "charge": -0.6, "hydrogen_bonds_accepted": 0, "angle_from_the_leaving_atom": 85}, {"atoms": "Si2–O14", "group": "OH", "length_ang": 1.616, "bond_order": 0.83, "charge": -0.97, "hydrogen_bonds_accepted": 0, "angle_from_the_leaving_atom": 94}]}, {"point": "saddle 3", "what": "Between the two ends of its descents, H35 moves from O14 to O7.", "unstable_mode_per_cm": "536i", "that_mode_mostly_changes": ["O7–H35", "O14–H35"], "free_energy_at_25_C_kJ_per_mol": {"ωB97M-V": -32.3, "PBE0-D3(BJ)": -31.1, "r²SCAN-D4": -38.6, "LC-ωPBE-D3(BJ)": -33.1, "ωB97M-V in C-PCM": -35.9}, "energy_without_thermal_terms_by_ωB97M-V_kJ_per_mol": -93.8, "note": "By ωB97M-V, with the thermal terms, it lies under a neighbouring minimum, and so is no barrier from that side.", "centre": "Si2", "centre's_charge": 1.97, "centre's_neighbours": [{"atoms": "Si2–N5", "group": "NH₂(Si), which leaves", "length_ang": 2.021, "bond_order": 0.39, "charge": -0.94, "hydrogen_bonds_accepted": 0}, {"atoms": "Si2–F1", "group": "F", "length_ang": 1.647, "bond_order": 0.56, "charge": -0.6, "hydrogen_bonds_accepted": 0, "angle_from_the_leaving_atom": 85}, {"atoms": "Si2–F3", "group": "F", "length_ang": 1.684, "bond_order": 0.54, "charge": -0.64, "hydrogen_bonds_accepted": 0, "angle_from_the_leaving_atom": 171}, {"atoms": "Si2–F4", "group": "F", "length_ang": 1.642, "bond_order": 0.57, "charge": -0.61, "hydrogen_bonds_accepted": 0, "angle_from_the_leaving_atom": 85}, {"atoms": "Si2–O14", "group": "OH", "length_ang": 1.601, "bond_order": 0.89, "charge": -1.02, "hydrogen_bonds_accepted": 0, "angle_from_the_leaving_atom": 93}], "other_changing_bonds": [{"atoms": "O7–H35", "length_ang": 1.276, "bond_order": 0.37}, {"atoms": "O14–H35", "length_ang": 1.149, "bond_order": 0.48}]}, {"point": "intermediate 3", "what": "an adduct", "molecules": "Si₂H₅NOF₃⁻ + C₄H₁₂N⁺ + 3 H₂O", "free_energy_at_25_C_kJ_per_mol": {"ωB97M-V": -39.4, "PBE0-D3(BJ)": -33.4, "r²SCAN-D4": -39.6, "LC-ωPBE-D3(BJ)": -36.4, "ωB97M-V in C-PCM": -45.7}, "energy_without_thermal_terms_by_ωB97M-V_kJ_per_mol": -117.5, "centre": "Si2", "centre's_charge": 1.95, "centre's_neighbours": [{"atoms": "Si2–N5", "group": "NH₂(Si), which leaves", "length_ang": 2.102, "bond_order": 0.34, "charge": -0.95, "hydrogen_bonds_accepted": 0}, {"atoms": "Si2–F1", "group": "F", "length_ang": 1.647, "bond_order": 0.56, "charge": -0.6, "hydrogen_bonds_accepted": 0, "angle_from_the_leaving_atom": 83}, {"atoms": "Si2–F3", "group": "F", "length_ang": 1.641, "bond_order": 0.58, "charge": -0.61, "hydrogen_bonds_accepted": 0, "angle_from_the_leaving_atom": 83}, {"atoms": "Si2–F4", "group": "F", "length_ang": 1.686, "bond_order": 0.54, "charge": -0.64, "hydrogen_bonds_accepted": 0, "angle_from_the_leaving_atom": 169}, {"atoms": "Si2–O13", "group": "O", "length_ang": 1.581, "bond_order": 0.96, "charge": -1.07, "hydrogen_bonds_accepted": 2, "angle_from_the_leaving_atom": 90}]}, {"point": "saddle 4", "what": "Between the two ends of its descents, Si2–N5 breaks.", "unstable_mode_per_cm": "175i", "that_mode_mostly_changes": ["Si2–N5"], "free_energy_at_25_C_kJ_per_mol": {"ωB97M-V": -41.5, "PBE0-D3(BJ)": -34.7, "r²SCAN-D4": -41.3, "LC-ωPBE-D3(BJ)": -36.2, "ωB97M-V in C-PCM": -48.6}, "energy_without_thermal_terms_by_ωB97M-V_kJ_per_mol": -116.4, "note": "By ωB97M-V, with the thermal terms, it lies under a neighbouring minimum, and so is no barrier from that side.", "centre": "Si2", "centre's_charge": 1.96, "centre's_neighbours": [{"atoms": "Si2–N5", "group": "NH₂(Si), which leaves", "length_ang": 2.285, "bond_order": 0.26, "charge": -0.96, "hydrogen_bonds_accepted": 0}, {"atoms": "Si2–F1", "group": "F", "length_ang": 1.633, "bond_order": 0.58, "charge": -0.59, "hydrogen_bonds_accepted": 0, "angle_from_the_leaving_atom": 81}, {"atoms": "Si2–F3", "group": "F", "length_ang": 1.63, "bond_order": 0.59, "charge": -0.6, "hydrogen_bonds_accepted": 0, "angle_from_the_leaving_atom": 81}, {"atoms": "Si2–F4", "group": "F", "length_ang": 1.668, "bond_order": 0.55, "charge": -0.63, "hydrogen_bonds_accepted": 0, "angle_from_the_leaving_atom": 169}, {"atoms": "Si2–O13", "group": "O", "length_ang": 1.572, "bond_order": 0.99, "charge": -1.07, "hydrogen_bonds_accepted": 2, "angle_from_the_leaving_atom": 88}]}, {"point": "the products' complex", "molecules": "SiH₂O₂F₃⁻ + C₄H₁₂N⁺ + SiH₅N + 2 H₂O", "free_energy_at_25_C_kJ_per_mol": {"ωB97M-V": -102.8, "PBE0-D3(BJ)": -94.5, "r²SCAN-D4": -99.7, "LC-ωPBE-D3(BJ)": -99.5, "ωB97M-V in C-PCM": -111.5}, "energy_without_thermal_terms_by_ωB97M-V_kJ_per_mol": -175.7, "centre": "Si2", "centre's_charge": 1.98, "centre's_neighbours": [{"atoms": "Si2–N5", "group": "NH₂(Si), which leaves", "length_ang": 3.907, "bond_order": 0, "charge": -1.0, "hydrogen_bonds_accepted": 1}, {"atoms": "Si2–F1", "group": "F", "length_ang": 1.701, "bond_order": 0.5, "charge": -0.66, "hydrogen_bonds_accepted": 0}, {"atoms": "Si2–F3", "group": "F", "length_ang": 1.647, "bond_order": 0.58, "charge": -0.61, "hydrogen_bonds_accepted": 0}, {"atoms": "Si2–F4", "group": "F", "length_ang": 1.735, "bond_order": 0.47, "charge": -0.63, "hydrogen_bonds_accepted": 1}, {"atoms": "Si2–O7", "group": "OH", "length_ang": 1.671, "bond_order": 0.71, "charge": -0.93, "hydrogen_bonds_accepted": 0}, {"atoms": "Si2–O14", "group": "OH", "length_ang": 1.66, "bond_order": 0.71, "charge": -0.9, "hydrogen_bonds_accepted": 1}], "imaginary_modes_counted_as_real_per_cm": ["14i"]}], "barrier": {"at_25_C_kJ_per_mol": {"ωB97M-V": 63.3, "PBE0-D3(BJ)": 54.3, "r²SCAN-D4": 47.5, "LC-ωPBE-D3(BJ)": 59.7, "ωB97M-V in C-PCM": 65.9}, "range_over_the_methods_kJ_per_mol": 18.4, "that_range_as_percent_of_ωB97M-V's_barrier": 29, "by_ωB97M-V_it_runs": "from intermediate 1 to saddle 2", "its_parts_by_ωB97M-V_kJ_per_mol": {"energy_in_a_vacuum": 20.7, "the_continuum": 51.4, "zero_point_energy": -10.5, "thermal_enthalpy": -3.2, "minus_T_times_entropy": 4.9}, "the_same_rise_by_the_structures'_B3LYP-D4_kJ_per_mol": 62.1}, "rates": [{"celsius": 25, "barrier_by_ωB97M-V_kJ_per_mol": 63.3, "log10_of_the_rate_per_second_with_1_mol_per_L_of_etchant_with_its_parts_together": {"ωB97M-V": 1.7, "PBE0-D3(BJ)": 3.3, "r²SCAN-D4": 4.5, "LC-ωPBE-D3(BJ)": 2.3, "ωB97M-V in C-PCM": 1.2}}, {"celsius": 80, "barrier_by_ωB97M-V_kJ_per_mol": 64.2, "log10_of_the_rate_per_second_with_1_mol_per_L_of_etchant_with_its_parts_together": {"ωB97M-V": 3.4, "PBE0-D3(BJ)": 4.7, "r²SCAN-D4": 5.7, "LC-ωPBE-D3(BJ)": 3.9, "ωB97M-V in C-PCM": 3.0}}], "other_minima": [{"point": "intermediate 4", "what": "an adduct", "molecules": "Si₂H₇NO₂F₃⁻ + C₄H₁₂N⁺ + 2 H₂O", "free_energy_at_25_C_kJ_per_mol": {"ωB97M-V": -31.9, "PBE0-D3(BJ)": -17.9, "r²SCAN-D4": -26.5, "LC-ωPBE-D3(BJ)": -27.7, "ωB97M-V in C-PCM": -39.9}, "energy_without_thermal_terms_by_ωB97M-V_kJ_per_mol": -107.4, "centre": "Si2", "centre's_charge": 1.9, "centre's_neighbours": [{"atoms": "Si2–N5", "group": "NH(Si), which leaves", "length_ang": 1.812, "bond_order": 0.62, "charge": -1.16, "hydrogen_bonds_accepted": 1}, {"atoms": "Si2–F1", "group": "F", "length_ang": 1.713, "bond_order": 0.48, "charge": -0.63, "hydrogen_bonds_accepted": 0, "angle_from_the_leaving_atom": 89}, {"atoms": "Si2–F3", "group": "F", "length_ang": 1.698, "bond_order": 0.51, "charge": -0.65, "hydrogen_bonds_accepted": 0, "angle_from_the_leaving_atom": 91}, {"atoms": "Si2–F4", "group": "F", "length_ang": 1.704, "bond_order": 0.52, "charge": -0.64, "hydrogen_bonds_accepted": 0, "angle_from_the_leaving_atom": 172}, {"atoms": "Si2–O13", "group": "OH", "length_ang": 1.722, "bond_order": 0.61, "charge": -0.89, "hydrogen_bonds_accepted": 1, "angle_from_the_leaving_atom": 95}, {"atoms": "Si2–O14", "group": "OH₂", "length_ang": 2.121, "bond_order": 0.28, "charge": -0.7, "hydrogen_bonds_accepted": 0, "angle_from_the_leaving_atom": 90}]}], "net_reaction": {"about": "That bond's reaction with the neutral reagent, between separate molecules in the continuum with no explicit water, each at 1 mol/L but for water, which is pure. Against eight measured equilibria, ωB97M-V's net reactions are 28 kJ/mol (109%) too favourable for the four in which HF replaces a borate's OH, and 6 (47%) off on average for the rest.", "smiles": "F[Si](F)(F)N[SiH3] + O >> N[SiH3] + O[Si](F)(F)F", "free_energy_at_25_C_kJ_per_mol": {"ωB97M-V": -30.4, "PBE0-D3(BJ)": -28.5, "r²SCAN-D4": -34.3, "LC-ωPBE-D3(BJ)": -26.5, "CCSD(T)": -30.7, "ωB97M-V in C-PCM": -35.9}, "energy_without_thermal_terms_by_ωB97M-V_kJ_per_mol": -14.7}, "other_saddles_or_held_points": {"about": "These are the structures' own B3LYP-D4 energies, with no thermal terms, above the reactants' complex. None is on the paths above.", "list": [{"between": ["the products' complex", "an adduct"], "is_a_saddle": true, "energy_kJ_per_mol": -57.5, "changing_bonds_ang": ["Si–N 2.84"]}, {"between": ["intermediate 4", "intermediate 1"], "is_a_saddle": true, "energy_kJ_per_mol": -24.1, "changing_bonds_ang": ["Si–O 2.47"]}, {"between": ["intermediate 3", "intermediate 1"], "is_a_saddle": true, "energy_kJ_per_mol": -11.1, "changing_bonds_ang": ["N–H 1.23", "O–H 1.71", "O–H 1.29"]}, {"between": ["intermediate 4", "an adduct"], "is_a_saddle": true, "energy_kJ_per_mol": -6.0, "changing_bonds_ang": ["Si–O 1.95", "N–H 1.27", "O–H 1.25", "O–H 1.46", "O–H 1.05"]}]}, "starts_in_the_search": 8263, "series": ["Si–NHSiH₃, with NH₂ or F on the centre, in which what changes is the number of F groups on the centre", "Si–NHSiH₃, with OH or F on the centre, in which what changes is the number of F groups on the centre", "SiF–NHSiH₃, with F or NHSiH₃ on the centre, in which what changes is the number of NHSiH₃ groups on the centre", "SiF₃ bound to N, in which what changes is the group that leaves", "SiF₃ bound to SiH₃ through a bridge, in which what changes is the bridge", "SiF₃–NHSiH₃ with each etchant"], "structures_ang": {"the separate cluster": ["F -2.493 -0.786 0.443", "Si -0.960 -1.150 0.191", "F -0.866 -1.523 -1.352", "F -0.737 -2.488 1.025", "N 0.131 0.044 0.590", "Si 0.981 1.204 -0.412", "H 0.312 0.137 1.595", "H 0.671 2.580 0.040", "H 0.517 0.998 -1.800", "H 2.444 0.985 -0.320"], "the reactants' complex": ["F 1.481 -1.066 2.529", "Si -0.011 -0.460 2.423", "F -0.805 -1.636 1.647", "F -0.571 -0.647 3.925", "N -0.175 1.019 1.788", "Si 0.908 2.245 1.344", "O -2.728 -1.566 -0.687", "C 0.617 -0.190 -1.778", "N 1.596 -1.325 -1.795", "C 0.912 -2.580 -1.340", "C 2.738 -1.014 -0.875", "C 2.116 -1.516 -3.188", "O -2.253 2.262 3.237", "O -4.164 2.461 1.303", "O -2.221 1.080 -0.190", "H -2.145 -1.985 -0.036", "H 0.815 3.431 2.249", "H 2.339 1.822 1.348", "H 0.623 2.758 -0.027", "H -2.588 -0.599 -0.527", "H 1.129 0.716 -2.122", "H 0.256 -0.056 -0.753", "H -0.217 -0.437 -2.444", "H 0.529 -2.419 -0.326", "H 1.644 -3.396 -1.349", "H 0.087 -2.795 -2.029", "H 3.452 -1.845 -0.914", "H 3.212 -0.084 -1.210", "H 2.346 -0.897 0.141", "H 1.269 -1.735 -3.849", "H 2.825 -2.352 -3.184", "H 2.616 -0.592 -3.501", "H -1.496 1.843 2.741", "H -1.887 3.068 3.631", "H -3.515 2.493 2.052", "H -4.269 3.382 1.021", "H -1.508 1.045 0.499", "H -2.957 1.563 0.247"], "saddle 1": ["F 3.110 -1.371 -3.049", "Si 2.160 -0.187 -2.519", "F 0.773 -0.536 -3.231", "F 2.725 1.117 -3.245", "N 2.222 -0.193 -0.859", "Si 2.832 -1.442 0.188", "O 1.534 1.313 2.976", "C -2.952 -1.783 1.136", "N -1.929 -1.040 0.332", "C -1.155 -2.010 -0.509", "C -2.611 -0.044 -0.556", "C -0.992 -0.321 1.255", "O 1.409 2.131 0.463", "O -0.801 3.408 1.206", "O 0.294 2.004 -1.915", "H 1.920 0.684 -0.355", "H 2.532 -2.771 -0.396", "H 4.300 -1.344 0.393", "H 2.165 -1.309 1.502", "H 1.851 0.398 2.955", "H -3.508 -1.060 1.745", "H -2.432 -2.504 1.778", "H -3.628 -2.302 0.446", "H -1.855 -2.532 -1.172", "H -0.420 -1.450 -1.095", "H -0.651 -2.722 0.154", "H -3.173 0.655 0.074", "H -1.845 0.491 -1.129", "H -3.289 -0.582 -1.229", "H -0.485 -1.062 1.883", "H -0.264 0.230 0.653", "H -1.575 0.371 1.872", "H 2.136 2.766 0.390", "H 0.042 2.940 0.914", "H 1.500 1.595 2.009", "H -1.275 3.590 0.382", "H 0.700 2.134 -1.002", "H 0.636 2.736 -2.446"], "intermediate 1": ["F -1.553 1.808 2.885", "Si -2.096 1.641 1.256", "F -3.361 2.646 1.605", "F -2.677 1.507 -0.356", "N -2.254 -0.062 1.503", "Si -1.898 -0.947 2.939", "O 1.814 2.079 1.606", "C 1.086 -1.061 0.160", "N 0.537 -1.705 -1.078", "C -0.416 -2.797 -0.696", "C -0.181 -0.673 -1.896", "C 1.663 -2.284 -1.879", "O 0.062 2.809 -1.874", "O -0.706 2.419 0.748", "O 2.607 2.171 -1.027", "H -2.589 -0.604 0.709", "H -2.172 -2.381 2.647", "H -0.476 -0.846 3.362", "H -2.736 -0.562 4.105", "H 2.417 2.124 -0.056", "H 1.798 -0.285 -0.139", "H 1.585 -1.831 0.761", "H 0.254 -0.617 0.717", "H -0.804 -3.256 -1.613", "H 0.127 -3.537 -0.096", "H -1.233 -2.359 -0.113", "H -0.995 -0.254 -1.294", "H -0.576 -1.158 -2.796", "H 0.533 0.113 -2.165", "H 2.181 -3.029 -1.263", "H 2.347 -1.474 -2.156", "H 1.245 -2.755 -2.777", "H 1.011 2.637 -1.655", "H -0.585 2.533 -0.223", "H 0.850 2.169 1.382", "H 1.902 1.194 1.990", "H 0.021 3.750 -2.100", "H 3.265 2.876 -1.123"], "saddle 2": ["F 1.276 -1.784 -1.096", "Si -0.350 -2.089 -1.235", "F -0.824 -3.386 -2.131", "F -0.215 -3.095 0.116", "N -0.294 -1.040 -2.816", "Si 0.944 -1.414 -4.037", "O 2.313 0.995 -0.997", "C -1.069 -0.304 2.940", "N 0.084 0.617 2.675", "C 1.297 -0.192 2.327", "C 0.362 1.435 3.900", "C -0.256 1.526 1.532", "O -1.509 -1.193 -0.498", "O -2.478 1.198 -1.372", "O -0.027 1.414 -2.247", "H -1.220 -1.081 -3.257", "H 0.403 -1.051 -5.368", "H 1.300 -2.851 -4.026", "H 2.146 -0.603 -3.750", "H -0.154 0.149 -2.551", "H -1.258 -0.891 2.035", "H -1.946 0.303 3.193", "H -0.804 -0.960 3.778", "H 1.527 -0.855 3.169", "H 2.131 0.494 2.139", "H 1.079 -0.777 1.427", "H 1.205 2.104 3.688", "H 0.610 0.755 4.723", "H -0.536 2.016 4.140", "H -1.149 2.102 1.800", "H 0.594 2.194 1.354", "H -0.449 0.912 0.647", "H 1.460 1.219 -1.465", "H -1.880 -0.372 -0.906", "H -1.571 1.421 -1.756", "H -3.073 1.151 -2.134", "H 0.090 1.897 -3.078", "H 2.240 0.037 -0.864"], "intermediate 2": ["F -2.115 3.252 -0.860", "Si -1.760 1.689 -0.515", "F -3.394 1.301 -0.498", "F -1.658 1.301 1.082", "N 0.111 2.313 -0.313", "Si 0.529 3.309 1.122", "O 0.817 0.580 -2.874", "C 0.216 -3.689 1.773", "N -0.222 -2.376 1.198", "C 0.106 -2.335 -0.264", "C 0.488 -1.260 1.905", "C -1.702 -2.221 1.380", "O 2.329 0.300 -0.781", "O -1.390 0.637 -1.685", "O 0.939 3.179 -3.018", "H 0.359 2.813 -1.189", "H -0.622 4.167 1.464", "H 1.704 4.140 0.777", "H 0.858 2.385 2.225", "H 0.191 3.501 -3.542", "H -0.032 -3.702 2.841", "H -0.312 -4.492 1.247", "H 1.299 -3.786 1.630", "H -0.415 -3.163 -0.759", "H -0.229 -1.375 -0.670", "H 1.191 -2.441 -0.380", "H 0.155 -0.309 1.477", "H 0.234 -1.309 2.970", "H 1.566 -1.389 1.761", "H -2.005 -1.256 0.958", "H -1.927 -2.254 2.452", "H -2.205 -3.043 0.857", "H 1.823 0.343 -1.658", "H 0.827 -0.008 -3.641", "H -0.461 0.597 -2.179", "H 0.903 2.169 -3.095", "H 0.748 1.496 -0.318", "H 3.054 0.934 -0.880"], "saddle 3": ["F 0.740 -1.936 1.650", "Si -0.795 -1.588 2.135", "F -0.303 -1.670 3.743", "F -1.770 -2.893 2.344", "N -1.254 -1.793 0.177", "Si -0.604 -3.205 -0.719", "O -2.738 0.963 0.491", "C 3.464 1.523 0.284", "N 2.136 1.438 -0.405", "C 1.051 1.827 0.555", "C 2.120 2.366 -1.582", "C 1.907 0.032 -0.874", "O -1.629 0.794 -1.910", "O -1.375 -0.097 2.194", "O -4.183 -1.191 0.010", "H -0.961 -0.933 -0.304", "H 0.750 -2.858 -1.193", "H -1.496 -3.478 -1.870", "H -0.573 -4.369 0.187", "H -3.762 -0.305 0.226", "H 3.615 2.554 0.624", "H 4.246 1.237 -0.430", "H 3.456 0.836 1.138", "H 1.232 2.857 0.883", "H 1.080 1.142 1.408", "H 0.087 1.749 0.042", "H 2.915 2.064 -2.274", "H 1.141 2.292 -2.069", "H 2.293 3.387 -1.222", "H 1.899 -0.629 -0.001", "H 2.716 -0.243 -1.561", "H 0.939 -0.008 -1.386", "H -3.093 1.800 0.820", "H -2.072 0.912 -1.018", "H -2.008 0.419 1.386", "H -4.650 -1.452 0.818", "H -2.288 -1.771 0.114", "H -2.231 0.225 -2.410"], "intermediate 3": ["F 0.879 -0.186 -2.555", "Si 0.331 -1.634 -1.995", "F 0.333 -2.797 -3.153", "F 1.890 -2.060 -1.515", "N -1.450 -1.036 -2.937", "Si -2.001 0.637 -2.613", "O -1.989 -1.847 2.696", "C 0.023 0.964 1.425", "N 1.335 1.624 1.123", "C 1.627 2.658 2.167", "C 1.269 2.278 -0.224", "C 2.423 0.592 1.122", "O -0.435 -1.805 -0.624", "O 0.532 -2.554 1.666", "O -2.893 -1.375 0.063", "H -1.337 -1.176 -3.947", "H -3.477 0.695 -2.718", "H -1.387 1.492 -3.652", "H -1.568 1.054 -1.269", "H -2.152 -1.723 -2.645", "H 0.086 0.506 2.418", "H -0.165 0.196 0.665", "H -0.763 1.728 1.405", "H 0.822 3.402 2.154", "H 2.588 3.131 1.931", "H 1.674 2.163 3.144", "H 2.233 2.762 -0.422", "H 0.464 3.021 -0.211", "H 1.067 1.508 -0.975", "H 2.195 -0.154 0.353", "H 3.375 1.091 0.904", "H 2.456 0.121 2.111", "H -1.082 -2.130 2.441", "H -1.946 -1.555 -0.256", "H 0.219 -2.288 0.738", "H 0.654 -3.514 1.628", "H -3.418 -2.118 -0.270", "H -2.415 -1.670 1.827"], "saddle 4": ["F 0.901 -0.049 -2.556", "Si 0.462 -1.548 -2.080", "F 0.411 -2.576 -3.343", "F 2.025 -1.968 -1.673", "N -1.512 -0.877 -3.014", "Si -2.047 0.757 -2.585", "O -1.855 -2.151 2.591", "C -0.010 0.853 1.483", "N 1.250 1.622 1.219", "C 1.470 2.617 2.317", "C 1.133 2.342 -0.091", "C 2.410 0.674 1.164", "O -0.322 -1.826 -0.747", "O 0.705 -2.628 1.517", "O -2.797 -1.563 -0.001", "H -1.411 -0.986 -4.027", "H -3.521 0.881 -2.708", "H -1.395 1.688 -3.532", "H -1.648 1.068 -1.201", "H -2.171 -1.601 -2.713", "H -0.148 0.121 0.680", "H -0.848 1.560 1.509", "H 0.091 0.344 2.448", "H 0.613 3.300 2.345", "H 2.394 3.170 2.108", "H 1.556 2.074 3.266", "H 2.059 2.904 -0.262", "H 0.276 3.023 -0.038", "H 0.984 1.601 -0.884", "H 2.237 -0.043 0.354", "H 3.323 1.251 0.974", "H 2.479 0.152 2.125", "H -0.932 -2.360 2.320", "H -1.854 -1.668 -0.350", "H 0.373 -2.341 0.607", "H 0.902 -3.572 1.429", "H -3.292 -2.301 -0.385", "H -2.293 -1.944 1.736"], "the products' complex": ["F -0.031 -3.699 0.757", "Si 1.220 -2.549 0.848", "F 2.314 -3.736 0.521", "F 2.550 -1.442 0.979", "N -1.817 -2.307 -1.599", "Si -2.431 -0.973 -2.539", "O 0.801 -2.249 2.437", "C -1.424 0.705 1.319", "N -0.472 1.829 1.038", "C -0.277 1.963 -0.442", "C -1.031 3.107 1.587", "C 0.848 1.542 1.690", "O 3.685 0.514 -0.622", "O 0.627 -1.672 -0.430", "O 1.778 -0.337 -2.494", "H -2.403 -2.594 -0.811", "H -1.365 -0.538 -3.471", "H -3.643 -1.298 -3.341", "H -2.771 0.118 -1.598", "H -1.578 -3.149 -2.129", "H -1.543 0.615 2.405", "H -2.385 0.937 0.845", "H -1.005 -0.215 0.901", "H 0.427 2.783 -0.627", "H 0.125 1.020 -0.826", "H -1.248 2.180 -0.903", "H -0.323 3.917 1.371", "H -1.163 2.993 2.669", "H -1.994 3.302 1.102", "H 1.526 2.378 1.484", "H 0.686 1.437 2.769", "H 1.251 0.614 1.272", "H 1.358 -1.583 2.863", "H 3.365 -0.136 0.033", "H -0.256 -1.953 -0.802", "H 3.105 0.330 -1.393", "H 2.123 -1.002 -3.108", "H 1.372 -0.857 -1.754"], "intermediate 4": ["F 0.900 0.852 -0.675", "Si 1.484 -0.421 -1.661", "F 2.363 -1.364 -2.765", "F 0.620 0.263 -2.960", "N 2.572 -0.946 -0.310", "Si 2.339 -0.451 1.330", "O 5.075 0.021 -1.003", "C -3.952 1.142 1.256", "N -2.584 0.842 0.723", "C -1.575 1.717 1.405", "C -2.251 -0.597 0.981", "C -2.551 1.103 -0.754", "O 0.243 -1.567 -1.328", "O 2.899 1.055 -2.224", "O 0.028 -3.407 0.622", "H 0.111 -2.711 -0.082", "H 2.746 0.964 1.525", "H 3.221 -1.293 2.186", "H 0.960 -0.594 1.868", "H 2.803 -1.938 -0.390", "H -4.675 0.498 0.742", "H -4.177 2.198 1.065", "H -3.957 0.940 2.334", "H -0.586 1.487 0.992", "H -1.604 1.509 2.480", "H -1.838 2.764 1.211", "H -3.006 -1.222 0.490", "H -2.259 -0.767 2.064", "H -1.260 -0.805 0.566", "H -2.810 2.155 -0.924", "H -1.541 0.893 -1.119", "H -3.283 0.447 -1.239", "H 5.546 -0.635 -1.540", "H -0.522 -1.497 -1.915", "H 2.676 1.902 -1.806", "H 4.255 -0.449 -0.670", "H 3.806 0.826 -1.896", "H -0.215 -2.915 1.420"]}, "run_times": ["search by a learned potential (OrbMol-v2) plus a model of solvation (38 atoms): 1,270 s on 32 vCPUs (AMD EPYC).", "convergence of saddles, with the descents to their ends, by B3LYP-D4 in C-PCM water, in PySCF, 11 runs (38 atoms): 138 to 2,734 s each on 16 vCPUs (AMD EPYC, Intel Xeon).", "relaxation of the lowest candidates by B3LYP-D4 in C-PCM water, in PySCF, 6 runs (38 atoms): 121 to 1,295 s each on 16 vCPUs (AMD EPYC, Intel Xeon).", "vibrations by B3LYP-D4 in C-PCM water, in PySCF, 10 runs (38 atoms): 1,116 to 1,994 s each on 32 vCPUs (AMD EPYC, Intel Xeon).", "def2-TZVPD single points in PySCF, in four functionals in SMD water, and in ωB97M-V also in C-PCM and a vacuum, 13 runs (38 atoms): 1,304 to 1,816 s each on 8 vCPUs (AMD EPYC, Intel Xeon).", "search by a learned potential (OrbMol-v2) plus a model of solvation, 4 runs (3 to 10 atoms): 10 to 213 s each on 4 vCPUs (AMD EPYC).", "relaxation of the lowest candidates by B3LYP-D4 in C-PCM water, in PySCF, 4 runs (3 to 10 atoms): 16 to 163 s each on 4 vCPUs (AMD EPYC).", "vibrations by B3LYP-D4 in C-PCM water, in PySCF, 4 runs (3 to 10 atoms): 7 to 110 s each on 4 vCPUs (AMD EPYC).", "search by a learned potential (OrbMol-v2) plus a model of solvation (28 atoms): 2,044 s on 16 vCPUs (AMD EPYC).", "relaxation of the lowest candidates by B3LYP-D4 in C-PCM water, in PySCF (28 atoms): 419 s on 8 vCPUs (AMD EPYC).", "vibrations by B3LYP-D4 in C-PCM water, in PySCF (28 atoms): 659 s on 16 vCPUs (AMD EPYC).", "def2-TZVPD single points in PySCF, in four functionals in SMD water, and in ωB97M-V also in C-PCM and a vacuum, 5 runs (3 to 28 atoms): 18 to 758 s each on 4 vCPUs (AMD EPYC)."]}